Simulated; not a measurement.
{"formula": "Y6NiIn2", "space_group": "P-62m", "property": "surface energy and work function", "of": {"face": "(1 0 -1 0)", "termination": "Y, with In at 0.53 Å beneath it as cut"}, "method": {"name": "r²SCAN on a slab", "program": "dft", "known_error": "In our r²SCAN tests on four faces of Fe and Ni, work functions were 0.25 to 1.0 eV too low, and Fe's mean surface energy matched measurement; other magnets' are untested."}, "notes": ["The slab was started in the crystal's magnetic order, and no other was tried at the face.", "The surface stress is rough: in our test on one face of a metal, it went from 0.8 to 1.9 N/m with the mesh and the thickness.", "The cut breaks 18.1 Y–In (3.26 to 3.41 Å) and 12.1 Y–Y (3.67 Å) bonds per nm², for the two new faces together.", "The slab is bare and stoichiometric. A learned potential (PET-OMat) chose its cut and starting positions, from which r²SCAN relaxed it. A reconstruction may have been missed, and no other thickness was tried.", "The remaining notes are on the crystal's structure and ground state.", "r²SCAN can give a metal moments that are too large, or that the real one lacks, and can choose the wrong order."], "values": {"surface_energy_J_per_m2": 1.1, "work_function_eV": 3.42, "tensile_surface_stress_averaged_over_directions_N_per_m": 0.3, "outer_atoms_move_out_from_slab_middle_A": {"Y": -0.2}}, "structure": {"cell": {"a": 8.721, "c": 3.792}, "sites": [["Y", "3f", 0.4032, 0, 0], ["Y", "3g", 0.7629, 0, 0.5], ["Ni", "1a", 0, 0, 0], ["In", "2d", "1/3", "2/3", 0.5]], "relaxed_in": "r²SCAN", "starting_structure": "a calculated one from the Alexandria database", "slab": {"atoms": 18, "thickness_A": 15.1, "surface_cell": {"a": 3.79, "b": 8.72, "gamma": 90.0}}}, "ground_state": {"method": "r²SCAN", "program": "dft", "energy_above_hull_meV_per_atom": 16, "magnetic_order": "ferromagnetic"}, "run_times": {"this_property": ["The learned potential PET-OMat, first guess at the structure, which DFT may not use (9 atoms): 13 s on 4 vCPUs (AMD EPYC).", "The learned potential PET-OMat, screening and relaxations of candidate slabs, 3 runs (at most 96 atoms): from 35 s (1 face) to 2.5 min (8 faces) on 16 vCPUs (AMD EPYC), summing to 3.8 min.", "r²SCAN relaxation in a fixed cell, 3 runs (spin-polarised, cell with vacuum): from 2.5 min (27 atoms, 25 k-points, 4 steps) to 5.1 min (27 atoms, 30 k-points, 5 steps) on 16 vCPUs (Intel Xeon), summing to 11 min.", "r²SCAN single point, 6 runs (spin-polarised): from 49 s (9 atoms, 882 k-points) to 7.0 min (27 atoms, 60 k-points, cell with vacuum) on 16 vCPUs (Intel Xeon), summing to 19 min.", "Together these used 8.9 vCPU-hours.", "These runs were for 3 cuts of its faces together."]}}